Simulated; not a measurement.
{"formula": "BaLaAgS3", "space_group": "Cmcm", "property": "spin–orbit splittings at the band edges", "method": {"name": "r²SCAN with spin–orbit coupling", "program": "dft", "known_error": "In our tests on 11 semiconductors with no atom heavier than tellurium, r²SCAN's split-off energies were typically 5% under the measured ones (in Carrier and Wei, arXiv:cond-mat/0403409), while its gaps are usually too narrow, and its spin splittings have had only one test against measurement (Sakano et al., arXiv:1205.3005)."}, "notes": ["The bands, and so the gap, were made self-consistent with spin–orbit coupling, with no atom moved.", "The crystal has an inversion, which with time reversal keeps every level twofold, so no band's spins are split.", "Coordinates of k are in the reciprocal axes of the conventional cell.", "The remaining notes are on the crystal's structure and ground state.", "r²SCAN+rVV10 puts Cu's and Ag's filled d levels too high, so such a compound's gap is typically 0.6 to 1.1 eV too narrow, and can close."], "structure": {"cell": {"a": 4.239, "b": 13.673, "c": 10.716}, "sites": [["Ag", "4c", 0, 0.4719, 0.25], ["Ba", "4c", 0, 0.7474, 0.25], ["La", "4a", 0, 0, 0], ["S", "4c", 0, 0.0796, 0.25], ["S", "8f", 0, 0.3615, 0.0614]], "relaxed_in": "r²SCAN+rVV10", "starting_structure": "a calculated one from the Open Quantum Materials Database"}, "values": {"r²SCAN_gap_without_the_coupling_eV": 2.18, "r²SCAN_gap_with_the_coupling_eV": 2.17, "valence_top_at": "Γ", "conduction_bottom_at": "zone-boundary point k = (0, 1, 0)", "valence_spin_splitting_meV": 0, "valence_spin_splitting_coefficient_α_eV_Å": 0, "conduction_spin_splitting_meV": 0, "conduction_spin_splitting_coefficient_α_eV_Å": 0}, "ground_state": {"method": "r²SCAN+rVV10", "program": "dft", "energy_above_hull_meV_per_atom": 0, "magnetic_order": "none"}, "notes_on_the_results": {"notes": ["Without the coupling, the valence edge at Γ has three levels within 67 meV. With it, the second pair of levels there lies 50 meV lower than the first, and the third 77 meV lower. The closest fit to one threefold level has a split-off energy of 35 meV. That doesn't count as a value, since unrelated levels can fit so small an energy by chance.", "Without the coupling, the conduction edge isn't a threefold level that lies clear of the other bands, so it gets no split-off energy."]}, "run_times": {"this_property": ["r²SCAN single point, 2 runs (12 atoms): 19 s (48 k-points) and 38 s (144 k-points) on 4 vCPUs (AMD EPYC).", "r²SCAN single point with band energies, 3 runs (12 atoms, 48 k-points): from 21 s (bands at 8 k-points) to 39 s (bands at 52 k-points) on 4 vCPUs (AMD EPYC), summing to 83 s.", "r²SCAN+SOC single point with band energies (12 atoms, 48 k-points, with a search for the band edges over many further k-points): 27 s on 16 vCPUs (AMD EPYC).", "Together these used 17 vCPU-minutes."]}}